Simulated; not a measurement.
{"formula": "Sc2Pt6Al15", "space_group": "Cmcm", "property": "electric field gradients and quadrupole couplings", "method": {"name": "r²SCAN", "program": "dft", "known_error": "These runs use's own PAW data, which differ from the ground state's."}, "notes": ["The gradients are for atoms at rest. Vzz is the tensor's principal value of largest size. A coupling is the size of eQVzz/h, for the isotope's tabulated quadrupole moment Q (Stone, IAEA, INDC(NDS)-0833, 2021). A site's number counts its element's sites in the structure's order.", "Spin–orbit coupling is left out, which can move the gradients at and beside Pt. In our tests it moved some heavy elements' by next to nothing, and Bi's in Bi₂Se₃ by over half."], "structure": {"cell": {"a": 12.726, "b": 7.342, "c": 16.356}, "sites": [["Sc", "8g", 0.1672, 0.1661, 0.25], ["Pt", "8f", 0, 0.3251, 0.108], ["Pt", "16h", 0.1708, 0.1626, 0.6092], ["Al", "4c", 0, 0.4552, 0.25], ["Al", "8f", 0, 0.0034, 0.6409], ["Al", "8f", 0, 0.3322, 0.5478], ["Al", "8g", 0.1045, 0.7705, 0.25], ["Al", "16h", 0.1644, 0.4985, 0.6406], ["Al", "16h", 0.1671, 0.1661, 0.0467]], "relaxed_in": "r²SCAN", "starting_structure": "a calculated one from the Open Quantum Materials Database"}, "values": {"sites": {"Sc": {"Vzz_1e21_V_per_m2": 0.91, "asymmetry": 0.16, "isotope": "45Sc", "quadrupole_coupling_size_MHz": 4.87, "highest_NQR_line_MHz": 1.04}, "Pt1": {"Vzz_1e21_V_per_m2": -8.67, "asymmetry": 0.38, "Vzz_axis": "towards a neighbouring Al"}, "Pt2": {"Vzz_1e21_V_per_m2": -8.02, "asymmetry": 0.46, "Vzz_axis": "towards a neighbouring Al"}, "Al1": {"Vzz_1e21_V_per_m2": 1.82, "asymmetry": 0.79, "isotope": "27Al", "quadrupole_coupling_size_MHz": 6.45, "highest_NQR_line_MHz": 1.77}, "Al2": {"Vzz_1e21_V_per_m2": 3.47, "asymmetry": 0.07, "isotope": "27Al", "quadrupole_coupling_size_MHz": 12.3, "highest_NQR_line_MHz": 3.68}, "Al3": {"Vzz_1e21_V_per_m2": -1.04, "asymmetry": 0.15, "isotope": "27Al", "quadrupole_coupling_size_MHz": 3.67, "highest_NQR_line_MHz": 1.1}, "Al4": {"Vzz_1e21_V_per_m2": 1.96, "asymmetry": 0.64, "isotope": "27Al", "quadrupole_coupling_size_MHz": 6.93, "highest_NQR_line_MHz": 1.95}, "Al5": {"Vzz_1e21_V_per_m2": 3.48, "asymmetry": 0.05, "isotope": "27Al", "quadrupole_coupling_size_MHz": 12.3, "highest_NQR_line_MHz": 3.7}, "Al6": {"Vzz_1e21_V_per_m2": -1.07, "asymmetry": 0.13, "isotope": "27Al", "quadrupole_coupling_size_MHz": 3.8, "highest_NQR_line_MHz": 1.13}}}, "ground_state": {"method": "r²SCAN", "program": "dft", "energy_above_hull_meV_per_atom": 0, "magnetic_order": "none"}, "notes_on_the_results": {"notes": ["By Löwdin's projections in the DFT code, Pt1's d orbitals hold 9.01 electrons, and dxy + dx²−y² − (dxz + dyz)/2 − dz² is +0.01, with z along the axis of Vzz; Pt2's d orbitals hold 9.01 electrons, and dxy + dx²−y² − (dxz + dyz)/2 − dz² is +0.01, with z along the axis of Vzz. These counts move charge from anions to cations, so they compare only between sites with like neighbours, and to about 0.03 electron. A positive imbalance makes Vzz more positive, but uneven p orbitals, which aren't counted, often outweigh it.", "The gradient at Pt1 and Pt2 is what is left of large parts that cancel.", "At Sc, Al1, Al2, Al3, Al4, Al5 and Al6, a coarser mesh of k-points may change the gradient by up to a quarter, or by 0.04 × 10²¹ V/m² where it is small.", "We haven't compared a gradient at Pt1 and Pt2 with measurement, so the known error doesn't cover it."]}, "run_times": {"this_property": ["r²SCAN single point with electric field gradients (46 atoms, 144 k-points): 3.1 min on 4 vCPUs (Intel Xeon).", "r²SCAN single point with electric field gradients on a coarser k-mesh as a check (46 atoms, 80 k-points): 62 s on 4 vCPUs (Intel Xeon).", "r²SCAN single point (46 atoms, 147 k-points): 26 s on 16 vCPUs (AMD EPYC).", "Together these used 23 vCPU-minutes."]}}